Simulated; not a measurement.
{"title": "Selective deposition: binding and first reactions of MoO₂Cl₂ [dichlorodioxomolybdenum] on bare Ru(10-10)", "notation": "A star marks what is bound to the surface.", "series": [{"series": "Selective deposition: MoO₂Cl₂ [dichlorodioxomolybdenum] on each surface", "what_changes": "the surface"}, {"series": "Selective deposition: each precursor on bare Ru(10-10)", "what_changes": "the precursor"}], "method": {"slab": "The slab was cut from the bulk crystal, with 8 atomic layers. The lowest 4 are held at the bulk's places. For this record DFT relaxed all but the 32 held atoms of the slab's 64 (Ru₆₄), in a periodic cell of 10.79 by 10.07 Å at 122° (0.92 nm²) that is 25 Å high.", "dft": "Plane-wave PAW DFT, with a cutoff of 540 eV (around which the plane waves fade out), a 3×3 mesh of k-points centred on Γ, Gaussian smearing of 0.2 eV and a dipole correction. Each gas is one molecule in a box, at the same cutoff. Structures were converged on r²SCAN+rVV10's own forces, to 0.03 eV/Å unless a doubt says otherwise, by our optimiser, in which a learned potential only chooses the next point. Each energy is then a single point with a search for lower electronic states, magnetic ones included. That search keeps the slab's magnetic order. The values in optB88-vdW, rev-vdW-DF2 and RPBE are such single points on r²SCAN+rVV10's structures, and not those methods' own minima or saddles. RPBE has no dispersion term, so can put a state that dispersion binds, as it does a large adsorbed molecule, far too high.", "search_for_poses": "Poses of the whole molecule were proposed by the learned potential PET-MAD-S 1.6.0 and another learned potential, from 208 starts and by brief heating. DFT relaxed 6 of the lowest. The bound state is the lowest that stayed whole, of those and of the reactions' own starts, and a lower one may exist.", "search_for_reactions": "The sorts of reaction were chosen by rule, from the molecule's groups and the face's sites. Each was searched with the potential PET-MAD (PET-MAD-S 1.6, learned from r²SCAN without spin), with D3(BJ) added, from many docked starts at a few sites of each kind and from the lowest poses, by climbing from half-made bonds and by driving them. DFT followed the likeliest paths of the likeliest sorts, going by their tops and by how firmly their products are held. A product is its own path's, and a lower one may lie at another site. A saddle has a negative curvature in DFT, and was followed down on both sides. No barrier was searched for between the gas, the bound state and a path's own start. A lower path, or another reaction altogether, may exist.", "warnings": "The optimiser's points go through the program's interface for dynamics, which can warn of a trajectory's energy whenever the search jumps to an unrelated structure. A real change of electronic state at a given structure shows against its single point, and is then listed as a doubt.", "states": "All of these are r²SCAN+rVV10's, unless a key names another method. An atom's number is its place in the cell, and a bonded neighbour is any atom within about 1.3 times the sum of the covalent radii, which at a saddle can be a mere contact. Energies count from the surface before the step, with any arriving gas far away. An imaginary wavenumber is from DFT's curvature along a direction that the optimiser's model gave, so its size is a lower limit. Atoms' moments are Hirshfeld's. Where a molecule has no bound empty level, its LUMO is a state of its box. A d band's centre is taken from 10 eV below the Fermi level to 5 eV above. The dipole is the whole cell's, and is positive where its positive end is on top. Positions are those of the molecule and the atoms that hold it, with the vacuum along +z."}, "known_errors": ["This method's transition states missed our check against measurements: r²SCAN+rVV10 put 18 of 19, mostly of small molecules on silicon and metals, lower against the gas than experiments do, and was off by 0.38 eV on average (76% of their mean size, or 3.7 decades in a rate at 250 °C), and rev-vdW-DF2 by 0.30 eV (59%). A second check judged r²SCAN+rVV10's mean errors by pass marks that we fixed beforehand. Its measurements are mostly of small molecules, and its desorptions mostly of weakly bound ones, near 200 K. The 55 free-energy barriers to desorption from metals were 22% off, mostly too high, which passes, but is no better than guessing one value for all (rev-vdW-DF2 was 30% off, mostly too low, and misses). Without Au and Ag r²SCAN+rVV10's error is 32%, which would miss. The 31 on bare oxides and graphite were 18% off, which passes (rev-vdW-DF2 was 29% off, and misses). The 20 prefactors of desorption were 1.5 decades off, mostly too high, which only just passes, but is no better than guessing one value for all. The 16 free-energy barriers to a first reaction on metals were 26% off, mostly too low, which misses (rev-vdW-DF2 was 26% off, mostly too low, and misses). The 14 free-energy barriers to a layer's decomposition on metals were 51% off, mostly too high, which misses, and is no better than guessing one value for all (rev-vdW-DF2 was 50% off, and misses). The worst was four times too high, in a perfect layer that left its fragments no free site, and 3 more layers gave no value. The 10 chances that a precursor reacts at a collision were 4.2 decades off, too high in 8, which misses, and is no better than guessing one value for all (rev-vdW-DF2 was 4.0 decades off, too high in 8, and misses). About half of those references are our estimates from the dose that saturates a face, whereas the calculation is for its best site. The 12 chances that H₂ or CH₄ reacts at a collision with a metal were 1.6 decades off, too high in 12, which passes (rev-vdW-DF2 was 1.0 decades off, too high in 10, and passes). The 43 full layers' densities were 27% off, which misses. On metals the outcome was right for 42 of 43 molecules that react on heating, and 18 of 27 that leave whole, which misses. Another 5 of its slowest cases hadn't ended. No rate was checked for a precursor of Mo, Ru or Hf, on a native oxide, or for any precursor on a layer.", "In r²SCAN+rVV10, 39 bound states moved by 0.02 eV on average (1% of the binding), and by 0.2 eV at most. The tops of 34 fastest reactions moved by 0.11 eV (11% of the barrier): four were lower by 0.1 to 0.5 eV, and three were higher, the worst by 0.8 and 1.2 eV. Once a slower reaction's top fell by 0.5 eV, which made it the fastest. Both searches share their potentials and their rules for sites, so they can miss the same path.", "Outside the rates, energies are electronic ones, extrapolated to no smearing, with no zero-point, thermal or entropy terms and no spin–orbit coupling. They hold for this slab and coverage, and the slab's size wasn't varied for this case.", "The face is one ideal slab, without steps, defects or impurities other than any that its description names, and it carries one such molecule in each cell.", "These are calculated steps on ideal slabs, and no forecast of whether or where a film grows, even where the methods agree. A rule that we built on such steps called 22 of 50 published cases of selective deposition rightly (44%), where always saying “no selectivity” gets 25."], "binding": {"value": {"quantity": "adsorption energy, which is negative where it binds. With its sign turned it's the barrier to desorption, if none lies in the way of adsorption", "eV": {"r²SCAN+rVV10": -4.79, "optB88-vdW": -4.32, "rev-vdW-DF2": -4.43, "RPBE": -2.33}, "agreement": "The slab's 3 methods with dispersion agree on the sign, and span 0.47 eV, or 10% of r²SCAN+rVV10's value. RPBE, without dispersion, has the same sign as r²SCAN+rVV10."}, "relaxed_poses_above_the_lowest_in_r²SCAN+rVV10_eV": "0.00, 0.05, 0.05, 0.11, 0.11, 0.27. These are the relaxations' own energies, before any search for a lower magnetic state.", "held_by": "4 bonds between its Mo and the face's Ru, 4 bonds between its O and the face's Ru and 4 bonds between its Cl and the face's Ru", "shortest_distances_Å": {"its Mo to the face's Ru": 2.55, "its O to the face's Ru": 1.99, "its Cl to the face's Ru": 2.49}, "its_most_stretched_bond": "Mo–Cl, by 15%", "states": {"the surface alone": {"bonded_neighbours_Å": {"Ru49": "10 Ru at 2.61 to 2.70", "Ru63": "8 Ru at 2.60 to 2.70"}, "bader_charges_e": {"Ru49": -0.03, "Ru63": -0.05}, "moments_muB": {"cell": 0.0, "Ru49": 0.0, "Ru63": -0.77}, "work_function_eV": 4.86, "d_band_centres_from_the_fermi_level_eV": {"Ru49": -1.85, "Ru63": -1.68}, "cell's_moment_by_method_muB": {"r²SCAN+rVV10": 0.0, "rev-vdW-DF2": 0.0, "optB88-vdW": 0.0, "RPBE": 0.0}, "dipole_e_Å": 0.01}, "the free molecule": {"bonded_neighbours_Å": {"Mo65": "O67 1.68, O66 1.68, Cl69 2.25, Cl68 2.25"}, "bader_charges_e": {"Mo65": 2.46}, "homo_lumo_gap_eV": {"r²SCAN+rVV10": 4.18}}, "the bound molecule": {"bonded_neighbours_Å": {"Ru49": "Mo65 2.55, 10 Ru at 2.57 to 2.72", "Ru63": "O66 2.33, Cl68 2.58, 8 Ru at 2.61 to 2.72, Mo65 2.64", "Mo65": "O67 1.91, O66 1.92, Ru49 2.55, Ru63 2.64, Ru62 2.64, Ru55 2.78, Cl69 2.58, Cl68 2.58"}, "bader_charges_e": {"Ru49": 0.06, "Ru63": 0.16, "Mo65": 1.54, "sum over the atoms from the gas": -1.48}, "moments_muB": {"cell": -0.3, "Ru49": 0.0, "Ru63": -0.07, "Mo65": -0.02}, "work_function_eV": 4.98, "dipole_e_Å": -0.05}}, "vibrations": {"method": "r²SCAN+rVV10, harmonic, with imaginary wavenumbers written as negative", "moving_atoms": "Cl2MoO2", "zero_point_energy_less_the_reactants_eV": -0.02, "wavenumbers_per_cm": [525, 521, 423, 407, 269, 247, 229, 198, 187, 179, 174, 114, 109, 67, 65]}, "positions_Å": "Ru49 4.03 5.31 12.92; Ru57 5.41 7.39 13.82; Ru60 -0.01 3.19 13.74; Ru61 -0.01 7.44 13.74; Ru62 2.69 3.18 13.73; Ru63 2.69 7.45 13.74; Ru64 5.40 3.24 13.82; Mo65 3.01 5.31 15.25; O66 4.26 6.77 15.32; O67 4.27 3.88 15.32; Cl68 1.25 7.11 15.86; Cl69 1.26 3.51 15.86"}, "notes_on_the_binding": ["In optB88-vdW the atoms' moments differ much from r²SCAN+rVV10's in the surface alone and the bound molecule.", "In rev-vdW-DF2 the atoms' moments differ much from r²SCAN+rVV10's in the surface alone and the bound molecule.", "In RPBE the atoms' moments differ much from r²SCAN+rVV10's in the surface alone and the bound molecule."], "reactions": [{"sort": "scission of its Mo–Cl bond", "equation": "MoO₂Cl₂ → MoO₂Cl* + Cl*", "reacting_bonds": {"where_the_path's_search_began": "with only the ligand brought to a Ru atom bonded to ten Ru", "bonds_to_break": ["Mo65–Cl69"], "pairs_that_the_search_drew_together": ["Cl69–Ru49"]}, "outcome": "No barrier was found along this path. DFT followed it downhill to the reacted state. It starts 0.53 eV below the reactants apart, with the gas's nearest atom 3.0 Å from one of the surface's.", "values": [{"quantity": "reaction energy with all the products on the surface, from the reactants apart", "eV": {"r²SCAN+rVV10": -4.47, "optB88-vdW": -3.96, "rev-vdW-DF2": -4.05, "RPBE": -2.19}, "agreement": "The slab's 3 methods with dispersion agree on the sign, and span 0.51 eV, or 11% of r²SCAN+rVV10's value. RPBE, without dispersion, has the same sign as r²SCAN+rVV10."}], "notes": ["In optB88-vdW the atoms' moments differ much from r²SCAN+rVV10's in the surface before the step and the path's end.", "In rev-vdW-DF2 the atoms' moments differ much from r²SCAN+rVV10's in the surface before the step and the path's end.", "In RPBE the atoms' moments differ much from r²SCAN+rVV10's in the surface before the step and the path's end."], "states": [{"state": "the path's start", "is": "no minimum, but the point from which DFT's free relaxation began, as the potential's search placed it", "energy_eV": -0.53, "lengths_Å": {"Mo65–Cl69": 2.28, "Cl69–Ru49": 4.44}}, {"state": "the path's end", "is": "a minimum", "energy_eV": -4.47, "lengths_Å": {"Mo65–Cl69": 3.83, "Cl69–Ru49": 4.15}, "bonded_neighbours_Å": {"Ru49": "10 Ru at 2.59 to 2.73, Mo65 2.64", "Mo65": "O66 1.68, O67 1.97, Cl68 2.50, Ru64 2.59, Ru49 2.64, Ru57 2.71, Ru51 2.87", "Cl69": "Ru63 2.42, Ru52 2.47, Ru57 2.56"}, "bader_charges_e": {"Ru49": -0.05, "Mo65": 1.74, "Cl69": -0.47, "sum over the atoms from the gas": -1.08}, "moments_muB": {"cell": -1.09, "Ru49": -0.03, "Mo65": -0.03, "Cl69": -0.01}, "work_function_eV": 5.3, "dipole_e_Å": -0.21, "other_bonds_since_the_reactants": "Ru49–Mo65, Ru51–Mo65, Ru52–Cl69, Ru57–Mo65, Ru57–Cl68, Ru57–Cl69, Ru58–O67, Ru59–Cl68 and 3 more formed"}], "positions_Å": {"the path's end": "Ru49 4.06 5.30 13.03; Ru51 6.77 5.33 12.89; Ru52 4.04 9.59 13.03; Ru57 5.40 7.38 13.79; Ru58 8.04 3.25 13.80; Ru59 8.12 7.43 13.74; Ru63 2.65 7.40 13.75; Ru64 5.37 3.14 13.75; Mo65 5.31 5.17 15.36; O66 4.10 5.19 16.52; O67 6.62 3.70 15.29; Cl68 6.99 6.94 15.90; Cl69 3.90 8.73 15.35"}}, {"sort": "scission of its Mo–O bond", "equation": "MoO₂Cl₂ → MoOCl₂* + O*", "reacting_bonds": {"where_the_path's_search_began": "with the molecule's Mo brought to a Ru atom bonded to ten Ru, and its O to a Ru atom bonded to eight Ru", "bonds_to_break": ["Mo65–O66"], "pairs_that_the_search_drew_together": ["Mo65–Ru49", "O66–Ru57"]}, "outcome": "One saddle was found on the path. The product has a lower form, which a learned potential found and DFT relaxed, and the way to it wasn't calculated. The reaction energy is that form's.", "values": [{"quantity": "barrier, from the bound molecule to the highest saddle", "eV": {"r²SCAN+rVV10": 0.66, "optB88-vdW": 0.68, "rev-vdW-DF2": 0.67, "RPBE": 0.55}, "agreement": "The slab's 3 methods with dispersion span 0.02 eV, or 3% of r²SCAN+rVV10's value."}, {"quantity": "energy of the highest saddle, from the reactants apart", "eV": {"r²SCAN+rVV10": -4.12, "optB88-vdW": -3.64, "rev-vdW-DF2": -3.76, "RPBE": -1.78}, "agreement": "The slab's 3 methods with dispersion agree on the sign, and span 0.48 eV, or 12% of r²SCAN+rVV10's value. RPBE, without dispersion, has the same sign as r²SCAN+rVV10."}, {"quantity": "reaction energy with all the products on the surface, from the reactants apart", "eV": {"r²SCAN+rVV10": -4.32, "optB88-vdW": -3.83, "rev-vdW-DF2": -3.96, "RPBE": -1.86}, "agreement": "The slab's 3 methods with dispersion agree on the sign, and span 0.49 eV, or 11% of r²SCAN+rVV10's value. RPBE, without dispersion, has the same sign as r²SCAN+rVV10."}], "notes": ["In optB88-vdW the atoms' moments differ much from r²SCAN+rVV10's in the surface before the step, the path's start, the saddle, the path's end and the settled product.", "In rev-vdW-DF2 the atoms' moments differ much from r²SCAN+rVV10's in the surface before the step, the path's start, the saddle, the path's end and the settled product.", "In RPBE the atoms' moments differ much from r²SCAN+rVV10's in the surface before the step, the path's start, the saddle, the path's end and the settled product."], "states": [{"state": "the saddle", "is": "a saddle", "energy_eV": -4.12, "lengths_Å": {"Mo65–O66": 2.77, "Mo65–Ru49": 3.38, "O66–Ru57": 2.06}, "imaginary_wavenumber_per_cm": 39, "bonded_neighbours_Å": {"Ru49": "O66 2.03, 10 Ru at 2.61 to 2.75", "Ru57": "O66 2.06, 8 Ru at 2.61 to 2.77", "Mo65": "O67 1.77, Ru55 2.40, Ru62 2.67, Ru60 2.94, Ru63 2.94, Ru61 3.15, Cl69 2.42, Cl68 2.49", "O66": "Ru63 2.03, Ru49 2.03, Ru57 2.06"}, "bader_charges_e": {"Ru49": 0.27, "Ru57": 0.21, "Mo65": 1.55, "O66": -0.95, "sum over the atoms from the gas": -1.34}, "moments_muB": {"cell": -0.29, "Ru49": 0.04, "Ru57": 0.36, "Mo65": 0.01, "O66": 0.01}, "work_function_eV": 4.91, "dipole_e_Å": -0.01, "other_bonds_since_the_reactants": "Ru55–Mo65, Ru60–Mo65, Ru60–O67, Ru61–Mo65, Ru61–Cl68, Ru62–Mo65, Ru62–Cl69, Ru63–Mo65 and 2 more formed"}, {"state": "the settled product", "bonded_neighbours_Å": {"Ru49": "O66 2.02, 10 Ru at 2.61 to 2.76", "Ru57": "O66 1.98, 8 Ru at 2.60 to 2.74", "Mo65": "O67 1.93, Cl69 2.50, Cl68 2.51, Ru53 2.53, Ru60 2.58, Ru61 2.60, Ru55 2.63", "O66": "Ru57 1.98, Ru49 2.02, Ru63 2.03"}, "bader_charges_e": {"Ru49": 0.27, "Ru57": 0.25, "Mo65": 1.26, "O66": -0.88}, "moments_muB": {"cell": -0.36, "Ru49": 0.02, "Ru57": 0.27, "Mo65": 0.04, "O66": 0.01}, "work_function_eV": 4.93, "dipole_e_Å": -0.03}]}], "rates": {"about": "Rates are by transition-state theory, from each named method's energies on r²SCAN+rVV10's structures, with a value for each temperature. The spread is the range of the methods' logarithms. rev-vdW-DF2 and optB88-vdW are close kin, so their agreement shows little. Gases are ideal, with their translation, rigid rotation, symmetry number and spin. Calculated vibrations are r²SCAN+rVV10's harmonic ones, of the whole molecule and of the surface's light atoms that it engages. A small imaginary one counts as real, and any under 50 cm⁻¹ is raised to that. Estimated vibrations come from a rule of ours, which turns a gas's rigid motions into soft vibrations and is fitted to calculated ones, so their prefactors are only typical ones. On 919 calculated states, most of them outside that fit, it misses the free energy's thermal part by 12% on average (about 13-fold in a rate at 280 °C), and by far more with bulky ligands, so it's shifted to match a like calculated state where there is one. Every site is taken to cover 0.2 nm², to match the calculated one, to ignore its neighbours and to trap each molecule that strikes it while it's empty. Desorption follows from that by detailed balance. “At once” marks a constant over kT/h, about 10¹³ s⁻¹, where this theory fails and no spread is given. A reaction's rate is how fast an unreacted site is converted for good, if that were its only reaction. A product can fall back until its by-product leaves, or until a further step uses it up, which is assumed to take a second. Only the time that a site spends unreacted is counted, so a rate can exceed that step's. The rate includes the wait for a molecule, so it can't exceed the collisions, and methods that all reach that limit may still differ on the barrier. Tunnelling, other conformers and a weakly bound molecule's free gliding are left out, so the spread isn't the whole error. These are single steps on an ideal face, and not rates of growth.", "celsius": [150, 250, 350, 450], "gas_pressure_Pa": 10, "log10_collisions_with_a_site_per_second": [4.3, 4.2, 4.2, 4.1], "the_whole_molecule": {"vibrations": "calculated", "entropy_of_adsorption_J_per_mol_K_at_250_C_and_1_bar": -191, "desorption": {"log10_prefactor_per_second_at_250_C": 18.0, "arrhenius_activation_energy_eV_at_250_C": {"r²SCAN+rVV10": 4.71, "rev-vdW-DF2": 4.35, "optB88-vdW": 4.25}, "log10_rate_constant_per_second": {"r²SCAN+rVV10": [-38.2, -27.4, -20.2, -14.9], "rev-vdW-DF2": [-33.9, -23.9, -17.2, -12.4], "optB88-vdW": [-32.6, -22.9, -16.4, -11.7], "spread": [5.6, 4.5, 3.8, 3.2]}}, "log10_share_of_sites_taken_if_it_did_not_react": {"r²SCAN+rVV10": [0.0, 0.0, 0.0, 0.0], "rev-vdW-DF2": [0.0, 0.0, 0.0, 0.0], "optB88-vdW": [0.0, 0.0, 0.0, 0.0], "spread": [0.0, 0.0, 0.0, 0.0]}}, "reactions": [{"equation": "MoO₂Cl₂ → MoO₂Cl* + Cl*", "note": "No barrier was found on the path to its product. By r²SCAN+rVV10 at 150 °C its product mostly falls back, so its rate rests on the assumed further step, and would be higher if that is quicker, as when its parts move apart on the metal or one of them desorbs.", "vibrations": "calculated", "log10_rate_of_first_reaching_its_product_per_site_per_second": {"r²SCAN+rVV10": [4.3, 4.2, 4.2, 4.1], "rev-vdW-DF2": [4.3, 4.2, 4.2, 4.1], "optB88-vdW": [4.3, 4.2, 4.2, 4.1], "spread": [0.0, 0.0, 0.0, 0.0]}, "log10_rate_per_site_per_second_if_it_were_the_only_reaction": {"r²SCAN+rVV10": [-3.6, -2.9, -2.4, -2.0], "rev-vdW-DF2": [-4.3, -3.4, -2.8, -2.4], "optB88-vdW": [-4.2, -3.3, -2.7, -2.3], "spread": [0.7, 0.5, 0.4, 0.4]}}, {"equation": "MoO₂Cl₂ → MoOCl₂* + O*", "note": "By r²SCAN+rVV10 at 150 °C its product mostly falls back, so its rate rests on the assumed further step, and would be higher if that is quicker, as when its parts move apart on the metal or one of them desorbs.", "vibrations": "calculated and estimated", "over_its_transition_state_from_the_bound_molecule": {"log10_prefactor_per_second_at_250_C": 13.4, "log10_rate_constant_per_second": {"r²SCAN+rVV10": [4.8, 6.5, 7.6, 8.4], "rev-vdW-DF2": [4.8, 6.4, 7.5, 8.4], "optB88-vdW": [4.6, 6.3, 7.4, 8.3], "spread": [0.2, 0.2, 0.2, 0.1]}}, "log10_rate_per_site_per_second_if_it_were_the_only_reaction": {"r²SCAN+rVV10": [-5.4, -4.3, -3.6, -3.0], "rev-vdW-DF2": [-5.3, -4.3, -3.5, -3.0], "optB88-vdW": [-5.7, -4.6, -3.8, -3.2], "spread": [0.4, 0.3, 0.3, 0.2]}}]}, "run_times": ["placing of the adsorbate's starts, by geometry alone: 2 s on 4 vCPUs (AMD EPYC).", "relaxations with a learned potential, and not DFT, 2 runs (69 atoms): 2 to 32 s each on one shared H100.", "anneals by molecular dynamics, and relaxations with a learned potential, and not DFT, 3 runs (69 atoms): 41 to 71 s each on one shared H100.", "search for poses with the learned potential PET-MAD-S 1.6.0 and D3 (69 atoms): 1,015 s on 16 vCPUs (AMD EPYC).", "r²SCAN+rVV10 relaxation, with the learned potential PET-MAD choosing the steps, 10 runs (64 to 69 atoms): 215 to 3,033 s each on 16 vCPUs (AMD EPYC, Intel Xeon).", "r²SCAN+rVV10 single point, with a search for lower electronic states, 10 runs (64 to 69 atoms): 495 to 5,255 s each on 16 vCPUs (AMD EPYC, Intel Xeon).", "r²SCAN+rVV10 relaxation of a molecule in the DFT code, with the learned potential PET-MAD choosing the steps (5 atoms): 22 s on 8 vCPUs (AMD EPYC).", "r²SCAN+rVV10 single point of a molecule in the DFT code, with a search for lower electronic states (5 atoms): 33 s on 8 vCPUs (AMD EPYC).", "search for the step's paths with the learned potential PET-MAD and D3(BJ), 2 runs (69 atoms): 1,671 to 2,040 s each on 16 vCPUs (AMD EPYC).", "r²SCAN+rVV10 search for saddles and their ends in the DFT code, with the learned potential PET-MAD choosing the steps, 2 runs (69 atoms): 1,753 to 18,229 s each on 32 vCPUs (AMD EPYC, Intel Xeon).", "rev-vdW-DF2 single point of a molecule in the DFT code, with a search for lower electronic states (5 atoms): 16 s on 8 vCPUs (AMD EPYC).", "optB88-vdW single point of a molecule in the DFT code, with a search for lower electronic states (5 atoms): 15 s on 8 vCPUs (AMD EPYC).", "RPBE single point of a molecule in the DFT code, with a search for lower electronic states (5 atoms): 9 s on 8 vCPUs (AMD EPYC).", "rev-vdW-DF2 single point, with a search for lower electronic states, 4 runs (64 to 69 atoms): 225 to 439 s each on 16 vCPUs (AMD EPYC).", "optB88-vdW single point, with a search for lower electronic states, 4 runs (64 to 69 atoms): 287 to 522 s each on 16 vCPUs (AMD EPYC, Intel Xeon).", "RPBE single point, with a search for lower electronic states, 4 runs (64 to 69 atoms): 255 to 1,047 s each on 16 vCPUs (AMD EPYC, Intel Xeon).", "rev-vdW-DF2 single points on 3 structures in the DFT code, with a search for lower electronic states (69 atoms): 2,556 s on 16 vCPUs (Intel Xeon).", "optB88-vdW single points on 3 structures in the DFT code, with a search for lower electronic states (69 atoms): 2,466 s on 16 vCPUs (Intel Xeon).", "RPBE single points on 3 structures in the DFT code, with a search for lower electronic states (69 atoms): 3,559 s on 16 vCPUs (Intel Xeon).", "r²SCAN+rVV10 force constants by finite differences in the DFT code, 2 runs (69 atoms): 3,863 to 9,281 s each on 16 vCPUs (Intel Xeon).", "r²SCAN+rVV10 force constants by finite differences in the DFT code (5 atoms): 143 s on 8 vCPUs (AMD EPYC)."]}